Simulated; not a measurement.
{"formula": "CaMgPt2Si2", "space_group": "P-3m1", "property": "surface energy and work function", "of": {"face": "(0 0 0 1)", "termination": "half a plane of Ca, with PtSi at 2.14 Å beneath it as cut"}, "method": {"name": "r²SCAN on a slab", "program": "dft", "known_error": "In our r²SCAN tests, work functions were 0.2 eV too low on average and up to 0.7 (37 faces of 16 crystals), and five elements' mean surface energies within 21% of measurement; compounds' are untested."}, "notes": ["The surface stress is rough: in our test on one face of a metal, it went from 0.8 to 1.9 N/m with the mesh and the thickness.", "The cut leaves half of one plane on each side, and a face that ends in a whole plane can have very different values.", "The cut breaks 19.6 Ca–Pt (3.26 Å), 19.6 Ca–Si (3.22 Å) and 6.5 Ca–Mg (3.54 Å) bonds per nm², for the two new faces together.", "The slab is bare and stoichiometric. A learned potential (PET-OMat) chose its cut and starting positions, from which r²SCAN relaxed it. A reconstruction may have been missed, and no other thickness was tried.", "The values leave out spin–orbit coupling."], "values": {"surface_energy_J_per_m2": 1.17, "work_function_eV": 1.73, "tensile_surface_stress_averaged_over_directions_N_per_m": -0.1, "outer_atoms_move_out_from_slab_middle_A": {"Ca": -0.39}}, "structure": {"cell": {"a": 4.205, "c": 7.078}, "sites": [["Ca", "1a", 0, 0, 0], ["Mg", "1b", 0, 0, 0.5], ["Pt", "2d", "1/3", "2/3", 0.3065], ["Si", "2d", "1/3", "2/3", 0.7008]], "relaxed_in": "r²SCAN", "starting_structure": "a calculated one from the Alexandria database", "slab": {"atoms": 24, "thickness_A": 14.2, "surface_cell": {"a": 4.2, "b": 7.28, "gamma": 90.0}}}, "ground_state": {"method": "r²SCAN", "program": "dft", "energy_above_hull_meV_per_atom": 26, "magnetic_order": "none"}, "notes_on_the_results": {"notes": ["Another cut of this face gives 1.19 J/m², as the mean of its two sides."]}, "run_times": {"this_property": ["The learned potential PET-OMat, first guess at the structure, which DFT may not use (6 atoms): 8 s on 4 vCPUs (AMD EPYC).", "The learned potential PET-OMat, screening and relaxations of candidate slabs, 3 runs (at most 112 atoms): from 50 s (1 face) to 2.8 min (12 faces) on 16 vCPUs (AMD EPYC), summing to 4.6 min.", "r²SCAN relaxation in a fixed cell, 7 runs (cell with vacuum): from 24 s (12 atoms, 81 k-points, 5 steps) to 3.1 min (30 atoms, 45 k-points, 7 steps) on 16 vCPUs (Intel Xeon), summing to 15 min.", "r²SCAN single point, 4 runs: from 23 s (6 atoms, 1,690 k-points) to 90 s (6 atoms, 1,911 k-points) on 4 vCPUs (Intel Xeon), summing to 4.1 min.", "r²SCAN single point, 10 runs: from 37 s (12 atoms, 1,040 k-points) to 2.6 min (60 atoms, 49 k-points, cell with vacuum) on 16 vCPUs (Intel Xeon), summing to 14 min.", "Together these used 9.2 vCPU-hours.", "These runs were for 7 cuts of its faces together."]}}